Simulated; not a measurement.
{"formula": "Na2Li2IrO4", "space_group": "C2/m", "property": "magnetic ground state among collinear orders", "method": {"name": "r²SCAN", "program": "The DFT code, and the DFT code for spin–orbit coupling, in r²SCAN's locally collinear form", "known_error": "On insulators without a U in our tests, it told rightly whether a magnet has a net moment or is an antiferromagnet in 124 of 135, missed measured ordered moments by 0.4 μB on average, and gave an order to 9 of 22 that really have none. Its competing phases and elements may have used any of our builds. Put on one zero, their energies agreed within 0.13 meV per atom in nine of ten, but about one magnetic run in fifty ended in another state."}, "notes": ["The moments are spins alone, and a site's is that within a sphere whose radius is about 0.4 of its atom's shortest bond. That holds only a third to three quarters of a 4d or 5d ion's spin.", "A label such as O1 counts that element's sites, in the structure's order.", "The values with spin–orbit coupling rest on a further run, with no atom moved and the spins started along c. All the others leave it out.", "The ground state's two gaps alone don't show whether spin–orbit coupling has inverted the bands.", "The magnetic orders were compared without spin–orbit coupling, which is strong on Ir, and can change which is lowest."], "caution": "Some of these results are doubtful; see the notes after them.", "values": {"magnetic_order": "ferromagnetic", "kind_of_order_is_decided_in_this_method": false, "net_moment_μB_per_formula_unit": 1.0, "magnetisation_T": 0.12, "site_moments_μB": {"Ir": 0.48, "O1": 0.08, "O2": 0.07}, "with_spin_orbit": {"sizes_of_spin_moments_μB": {"Ir": 0.3}, "net_spin_moment_μB_per_formula_unit": 0.61}, "without_it_on_the_same_k_points": {"sizes_of_spin_moments_μB": {"Ir": 0.49}, "net_spin_moment_μB_per_formula_unit": 1.0}, "list_of_orders": [{"order": "parallel spins", "energy_meV_per_magnetic_atom": 0}, {"order": "spins opposed in none of the Ir–Ir pairs at 3.20 Å, all at 5.47 Å and none at 6.22 Å", "energy_meV_per_magnetic_atom": 0.8}, {"order": "spins opposed in half of the Ir–Ir pairs at 3.20 Å, 1/4 at 5.47 Å and 1/4 at 6.22 Å", "energy_meV_per_magnetic_atom": 5.3}, {"order": "spins opposed in half of the Ir–Ir pairs at 3.20 Å, 1/4 at 5.47 Å and 3/4 at 6.22 Å", "energy_meV_per_magnetic_atom": 5.9}, {"order": "spins opposed in all of the Ir–Ir pairs at 3.20 Å, half at 5.47 Å and half at 6.22 Å", "energy_meV_per_magnetic_atom": 24}]}, "structure": {"cell": {"a": 10.469, "b": 3.194, "c": 7.629, "beta": 128.19}, "sites": [["Na", "4i", 0.1688, 0, 0.7859], ["Li", "4i", 0.3406, 0, 0.6259], ["Ir", "2a", 0, 0, 0], ["O", "4i", 0.221, 0, 0.307], ["O", "4i", 0.4384, 0, 0.1035]], "relaxed_in": "r²SCAN", "starting_structure": "a calculated one from the Alexandria database"}, "ground_state": {"method": "r²SCAN", "program": "The DFT code, and the DFT code for spin–orbit coupling, in r²SCAN's locally collinear form", "energy_above_hull_meV_per_atom": 30}, "notes_on_the_results": {"notes": ["By their coarse meshes of k-points, the list's energies can be several meV off.", "The magnetic order is undecided, since an order that lay near or below parallel spins in rougher runs has no final run on this structure. The values are for the lowest that has one.", "This is the lowest state found from nine collinear starts. The list's distances and energies, per Ir, are from rougher runs with fewer k-points, on the structure to which parallel spins first relaxed. With the two compared states relaxed and with the full k-points, the best other state (spins opposed in half of the pairs at 3.20 Å, 3/4 at 5.47 Å and 3/4 at 6.22 Å) lies 4.5 meV per Ir higher. The list leaves out further states, from +6.0 up.", "Parallel spins gain 18.0 meV per Ir by a distortion that changes the crystal's symmetry, to which an opposed order led.", "A distortion to a lower symmetry strains the crystal by up to 0.5% and shifts atoms by up to 0.02 Å, which is averaged out in the structure that is given. Before that averaging, Ir has 6 O (4 at 2.03 and 2 at 2.08 Å).", "Another order, which lay 0.8 meV per Ir above parallel spins in the rougher runs, has no final run on this state's structure. So their lead may be smaller.", "Without a U, the gap in r²SCAN of a compound with moments on an open d shell can be several times too narrow.", "The two runs' gaps are 0.38 eV with the coupling and 0.19 eV without it. The gap with the coupling is given as it stands, so its difference from the ground state's own gap includes the change of PAW data. The spins' common axis was held where it started, and another may be lower in energy.", "With spin–orbit coupling, Ir's spin density can point many ways within each atom, and r²SCAN has no unique form for that. The run with it takes the locally collinear form, which follows the spin's direction at each point. The gap and Ir's spin can depend strongly on that choice, and on the code. The projected form, which is the DFT code's default and takes only the spin along one axis, tends to give narrower gaps, and the multicollinear form wider ones. None is known to be the most accurate.", "The integral of the spin density's size, whatever its direction, is 0.99 μB per formula unit with the coupling and 1.06 without it."]}}